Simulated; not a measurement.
{"formula": "NaCu3F6", "space_group": "Cmmm", "property": "Bader charges", "method": {"name": "r²SCAN+U (U = 3 eV on Cu), with Bader's analysis of the density", "program": "our DFT code", "known_error": "In our tests on over 100 crystals, our DFT code's and VASP's mean charges of an element differed by 0.01 e in the median, and by about 0.3 e at most, in perchlorates, where our DFT code's match a calculation with all the electrons."}, "notes": ["A Bader charge is not an oxidation state: in a salt it's usually smaller, and in an alloy it also counts how the atoms share the space.", "Our own script averages the atoms' charges, and gives any maximum of the density on a bond between two like atoms of a non-metal or metalloid to those atoms.", "Electrons between the atoms, as in an electride, count as an atom's unless the density has a maximum there.", "The remaining notes are on the crystal's structure and ground state.", "r²SCAN+U can choose the wrong magnetic order, or give one to a crystal that really has none."], "caution": "The crystal's structure or ground state is in some doubt; see the notes after the results.", "values": {"mean_charges_e": {"Na": 0.92, "Cu": 1.21, "F": -0.76}, "mean_basin_volumes_Å3": {"Na": 8.7, "Cu": 11.0, "F": 13.6}}, "structure": {"cell": {"a": 7.068, "b": 10.448, "c": 3.335}, "sites": [["Na", "2a", 0, 0, 0], ["Cu", "2b", 0.5, 0, 0], ["Cu", "4f", 0.25, 0.25, 0.5], ["F", "4j", 0, 0.1674, 0.5], ["F", "8p", 0.1939, 0.3741, 0]], "relaxed_in": "r²SCAN+U (U = 3 eV on Cu)", "starting_structure": "a calculated one from the Alexandria database"}, "ground_state": {"method": "r²SCAN+U", "program": "our DFT code", "energy_above_hull_meV_per_atom": 76, "magnetic_order": "ferromagnetic"}, "notes_on_the_results": {"notes": ["The remaining notes are on the crystal's structure and ground state.", "The lowest calculated mixture of competing phases rests on the fitted energy of Cu, with which that metal's compounds are usually off by 0.1 eV for each of its atoms, and seldom by over 0.3. Alloys and other metal-rich compounds of Cu are left out in r²SCAN+U, and one of them might lower the mixture.", "The crystal comes out as a metal with its U, which suits insulators: a U favours moments, and an order of charges or orbitals that would open a gap can be missed."]}, "run_times": {"this_property": ["Our DFT code, r²SCAN+U single point with Bader charges (10 atoms, 768 k-points, spin-polarised): 31 s on 16 vCPUs (AMD EPYC)."]}}